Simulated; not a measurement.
{"formula": "C8H16Br4S2Te", "space_group": "P2_1/c", "property": "electric field gradients and quadrupole couplings", "method": {"name": "r²SCAN+rVV10", "program": "dft", "known_error": "In our tests on 74 crystals, 83 quadrupole couplings of various elements lay typically 10% from the measured ones, and within 25% four times in five, though small ones can be far off."}, "notes": ["The gradients are for atoms at rest. Vzz is the tensor's principal value of largest size. A coupling is the size of eQVzz/h, for the isotope's tabulated quadrupole moment Q (Stone, IAEA, INDC(NDS)-0833, 2021). A site's number counts its element's sites in the structure's order.", "Spin–orbit coupling is left out, which can move the gradients at and beside Te. In our tests it moved some heavy elements' by next to nothing, and Bi's in Bi₂Se₃ by over half.", "Our tests had no ²H. Where water or a CH₃, NH₃ or NH₄ group turns, a measured coupling is an average, and can be far smaller.", "The remaining notes are on the crystal's structure and ground state.", "In a crystal of molecules, the gap in r²SCAN+rVV10 was typically 35 to 45% narrower than by G₀W₀ in our tests.", "With spin–orbit coupling a gap in r²SCAN+rVV10 is usually too narrow, so it needn't be nearer the real one than the gap without."], "caution": "Some of these results are doubtful; see the notes after them.", "values": {"sites": {"C1": {"Vzz_1e21_V_per_m2": 3.53, "asymmetry": 0.2}, "C2": {"Vzz_1e21_V_per_m2": 3.52, "asymmetry": 0.13}, "C3": {"Vzz_1e21_V_per_m2": 1.17, "asymmetry": 0.64}, "C4": {"Vzz_1e21_V_per_m2": 1.15, "asymmetry": 0.71}, "H1": {"Vzz_1e21_V_per_m2": 2.71, "asymmetry": 0.04, "isotope": "2H", "quadrupole_coupling_size_MHz": 0.188, "highest_NQR_line_MHz": 0.143}, "H2": {"Vzz_1e21_V_per_m2": 2.71, "asymmetry": 0.03, "isotope": "2H", "quadrupole_coupling_size_MHz": 0.187, "highest_NQR_line_MHz": 0.142}, "H3": {"Vzz_1e21_V_per_m2": 2.65, "asymmetry": 0.03, "isotope": "2H", "quadrupole_coupling_size_MHz": 0.183, "highest_NQR_line_MHz": 0.139}, "H4": {"Vzz_1e21_V_per_m2": 2.69, "asymmetry": 0.05, "isotope": "2H", "quadrupole_coupling_size_MHz": 0.186, "highest_NQR_line_MHz": 0.142}, "H5": {"Vzz_1e21_V_per_m2": 2.74, "asymmetry": 0.02, "isotope": "2H", "quadrupole_coupling_size_MHz": 0.189, "highest_NQR_line_MHz": 0.143}, "H6": {"Vzz_1e21_V_per_m2": 2.7, "asymmetry": 0.02, "isotope": "2H", "quadrupole_coupling_size_MHz": 0.186, "highest_NQR_line_MHz": 0.141}, "H7": {"Vzz_1e21_V_per_m2": 2.7, "asymmetry": 0.01, "isotope": "2H", "quadrupole_coupling_size_MHz": 0.187, "highest_NQR_line_MHz": 0.141}, "H8": {"Vzz_1e21_V_per_m2": 2.77, "asymmetry": 0.01, "isotope": "2H", "quadrupole_coupling_size_MHz": 0.192, "highest_NQR_line_MHz": 0.144}, "Te": {"Vzz_1e21_V_per_m2": -8.45, "asymmetry": 0.59}, "S": {"Vzz_1e21_V_per_m2": -13.8, "asymmetry": 0.93, "isotope": "33S", "quadrupole_coupling_size_MHz": 23.2, "highest_NQR_line_MHz": 13.1}, "Br1": {"Vzz_1e21_V_per_m2": 38.8, "asymmetry": 0.18, "Vzz_axis": "towards a neighbouring Te", "isotope": "79Br", "quadrupole_coupling_size_MHz": 289, "highest_NQR_line_MHz": 145}, "Br2": {"Vzz_1e21_V_per_m2": 38.5, "asymmetry": 0.12, "Vzz_axis": "towards a neighbouring Te", "isotope": "79Br", "quadrupole_coupling_size_MHz": 287, "highest_NQR_line_MHz": 144}}}, "structure": {"cell": {"a": 8.595, "b": 7.493, "c": 12.732, "beta": 109.99}, "sites": [["C", "4e", 0.2684, 0.1171, 0.5126], ["C", "4e", 0.2801, 0.1996, 0.7213], ["C", "4e", 0.4322, 0.0805, 0.6058], ["C", "4e", 0.4436, 0.2102, 0.7001], ["H", "4e", 0.2192, 0.0041, 0.4572], ["H", "4e", 0.2479, 0.181, 0.2584], ["H", "4e", 0.2721, 0.0835, 0.7712], ["H", "4e", 0.2754, 0.2342, 0.4634], ["H", "4e", 0.434, 0.5574, 0.134], ["H", "4e", 0.4627, 0.1546, 0.1744], ["H", "4e", 0.4535, 0.6776, 0.7239], ["H", "4e", 0.4648, 0.5994, 0.9247], ["Te", "2a", 0, 0, 0], ["S", "4e", 0.1207, 0.1642, 0.5843], ["Br", "4e", 0.0895, 0.66, 0.7019], ["Br", "4e", 0.2902, 0.6032, 0.4806]], "relaxed_in": "r²SCAN+rVV10", "starting_structure": "a measured one from the Crystallography Open Database"}, "ground_state": {"method": "r²SCAN+rVV10", "program": "dft", "energy_above_hull_meV_per_atom": 21, "magnetic_order": "none"}, "notes_on_the_results": {"notes": ["By Löwdin's projections, Br1's p orbital along the axis of Vzz holds 1.55 electrons, and the two across it 1.94 each on average; Br2's p orbital along the axis of Vzz holds 1.56 electrons, and the two across it 1.93 each on average. These counts move charge from anions to cations, so they compare only between sites with like neighbours, and to about 0.03 electron. In our tests such counts followed large changes of a gradient, but not always those of about 10%.", "Where the asymmetry is near 1, Vzz's sign and axis say little."]}, "run_times": {"this_property": ["r²SCAN+rVV10 single point with electric field gradients (62 atoms, 60 k-points): 17 s on 16 vCPUs (AMD EPYC).", "r²SCAN+rVV10 single point (62 atoms, 60 k-points): 47 s on 16 vCPUs (Intel Xeon).", "Together these used 17 vCPU-minutes."]}}